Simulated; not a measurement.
{"formula": "Ba3Al(BO3)3", "space_group": "R-3", "property": "point defect", "of": {"defect": "La on Ba's site"}, "method": {"name": "HSE06 supercell at one k-point, with the atoms held where r²SCAN left them after a search in PBEsol, and corrected for its size", "program": "VASP 6.6.1, with our DFT code for the band gap and the permittivities, and pydefect 0.10.1 for the correction"}, "notes": ["Charges from +1 to −3 were calculated, in a supercell of 128 atoms whose images lie 12.6 Å apart. There, at one mean-value k-point, away from Γ, VASP relaxed 19 defect structures with PBEsol, and then, with r²SCAN, the best at each charge that the defect held. A relaxation stops, often at its first step in the second functional, once it is predicted to gain under 4 meV more in the first or 8 meV in the second, and that gain is counted. One that runs out of steps may have up to 50 meV left. The size correction (after Kumagai and Oba) uses a static permittivity of 10.1 to 10.5 by axis.", "VASP then ran HSE06 on five of the defect's structures and on the perfect cell, with the atoms held. Those are the states that were stable in r²SCAN or might become so, with any other spin that lay lowest in PBEsol but that neither of the two could hold, and the hybrid hasn't tested any other charge. The valence-band top is the perfect cell's highest level, moved by r²SCAN's step from its k-point to the true top, and the gap of 6.3 eV is HSE06's by our DFT code.", "This La has its usual valence at a charge of +1, so at −2 the last electrons may be trapped on the host's atoms beside it. Only the nearest neighbours are listed, so longer bonds may be left out.", "The remaining notes are on the crystal's structure and ground state.", "The gap in r²SCAN is typically 20 to 30% too narrow, by our tests."], "caution": "Some of these results are doubtful; see the notes after them.", "structure": {"cell": {"a": 12.593, "c": 9.005}, "sites": [["Ba", "18f", 0.0377, 0.4717, 0.3012], ["Al", "3a", 0, 0, 0], ["Al", "3b", 0, 0, 0.5], ["B", "18f", 0.051, 0.173, 0.2333], ["O", "18f", 0.0153, 0.2562, 0.1935], ["O", "18f", 0.0268, 0.8914, 0.1315], ["O", "18f", 0.044, 0.1422, 0.3821]], "relaxed_in": "r²SCAN", "starting_structure": "a guess, made by putting other elements into another crystal's structure, and relaxing or resizing it with learned potentials"}, "values": {"host_band_gap_eV": 6.34, "stable_charges": null, "transition_levels": [{"charges": "+1/0", "above_valence_band_eV": null, "below_conduction_band_eV": null}, {"charges": "0/-1", "above_valence_band_eV": null, "below_conduction_band_eV": null}]}, "ground_state": {"method": "r²SCAN", "program": "our DFT code", "energy_above_hull_meV_per_atom": 2, "magnetic_order": "none"}, "notes_on_the_results": {"notes": ["The study in r²SCAN has these doubts. At a charge of −2 the last electron lies on the host, is repelled by the defect, and is bound by less than the conduction-band bottom moves from r²SCAN to HSE06, so that charge isn't counted. At a charge of 0 the electron settles on La, whose empty 4f levels r²SCAN puts too low, so that charge's energy and levels aren't settled. Whether a charge more negative than 0 is stable isn't known, since that turns on an energy that this method can't give. The hybrid ran only on its structures, so a level beside a charge of 0 isn't settled here either.", "A charge of −2 isn't counted, since in r²SCAN the last carrier at −2 lies on the host, and is repelled by the defect.", "As the Fermi level rises through the gap, the defect's charge seems to go from +1 to 0, then −1, then −2. (+1/0) isn't settled, and came out 5.27 eV above the valence-band top and 1.07 eV below the conduction-band bottom. (0/−1) isn't settled, and came out 5.56 eV above the valence-band top and 0.78 eV below the conduction-band bottom. (−1/−2) isn't settled, and came out 6.20 eV above the valence-band top and 0.14 eV below the conduction-band bottom.", "Counting from the valence-band top, the study from r²SCAN's energies, in the same gap, has (+1/0) at 5.18 eV; (0/−1) at 5.62 eV; (−1/−2) at 6.14 eV. Not all of that study's levels are settled.", "At a charge of +1, it has 9 O at 2.51 to 2.84 Å and 3 B at 2.88 to 3.11 Å, where Ba had 9 O at 2.72 to 2.96 Å and 3 B at 3.00 to 3.18 Å. At a charge of 0, with one unpaired electron and 50% of the atoms' spin on one La, it has 9 O at 2.57 to 3.08 Å and 3 B at 2.70 to 3.25 Å, where Ba had 9 O at 2.72 to 2.96 Å and 3 B at 3.00 to 3.18 Å. At a charge of −1, it has 3 B at 2.46 to 3.38 Å and 8 O at 2.51 to 2.98 Å, where Ba had 9 O at 2.72 to 2.96 Å and 3 B at 3.00 to 3.18 Å (of which 1 O is now 3.26 Å away), and lies 0.3 Å off the site. At a charge of −2, with one unpaired electron and 61% of the atoms' spin on one B and two Ba, it has 3 B at 2.49 to 3.37 Å and 8 O at 2.50 to 3.00 Å, where Ba had 9 O at 2.72 to 2.96 Å and 3 B at 3.00 to 3.18 Å (of which 1 O is now 3.24 Å away), and lies 0.3 Å off the site.", "Where La has a partly filled d or f shell, its levels are less sure, since its structures and spins come from semilocal functionals, and a hybrid too can misplace such a shell. That near the conduction-band bottom, and at so high a charge, (−1/−2) may not lie in the gap at all, given the error of the correction for the cell's size.", "HSE06 often makes so wide a gap too narrow, by a few tenths of an eV or, in the widest, by over 2 eV, so levels may lie further from one edge or both than is given, and one just inside the true gap may be missed."], "on_the_method": {"known_error": "Twenty donors' levels were 0.13 eV from measured ones on average, but the eight deeper than 0.1 eV were 0.3 off and the worst 1.2."}}, "run_times": {"this_property": ["Our DFT code, r²SCAN single point (32 atoms, 3×3×3 k-mesh): 16 s on 4 vCPUs (AMD EPYC).", "Our DFT code, HSE06 single point with band energies (32 atoms, 3×3×3 k-mesh, bands at 1 k-point): 84 s on 16 vCPUs (AMD EPYC).", "Our DFT code, r²SCAN single point with band energies (32 atoms, 54 k-points, bands at 4 k-points): 10 s on 16 vCPUs (AMD EPYC).", "Our DFT code, r²SCAN DFPT Γ-point phonons, permittivity and Born charges with their ground state (32 atoms, 3×3×3 k-mesh, further k-points of its own for the field's response): 43 s on 16 vCPUs (AMD EPYC).", "pydefect, finite-size charge corrections, 24 runs: 2 to 4 s each on 4 vCPUs (AMD EPYC), summing to 58 s.", "Its runs, timed or not, include those on the perfect crystal, and the semilocal search for the defect's structures."]}}